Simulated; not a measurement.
{"property": "capture of carriers at a defect's level", "host": "anatase TiO₂", "formula": "TiO2", "space_group": "I4_1/amd", "defect": "Y on a site of Ti", "symbol": "Y_Ti", "level": "(+1/0)", "series": ["Capture at the levels of Y_Ti in anatase TiO₂", "Capture at the (+1/0) level of Y_Ti in anatase TiO₂, alone and with a neighbouring defect", "Capture at the (+1/0) level of defects on a site of Ti in anatase TiO₂", "Capture at the (+1/0) level of Y on a cation's site, in several hosts"], "method": "Every value is calculated by DFT, and not measured, in our plane-wave PAW DFT code. Each is under its method's name: the screened hybrid HSE06; DD-r²SCAN, which is r²SCAN with a share of 1/ε∞ = 0.166 of unscreened exact exchange; the middle-range hybrid HISS; or plain r²SCAN, whose gap is too narrow. The cell has 162 sites, on r²SCAN's lattice, with one mean-value k-point and smooth cutoffs centred on 510 eV (HSE06 and HISS) and 540 eV (DD-r²SCAN and r²SCAN). Each charge's start came from a search of many sites, shapes and spins in r²SCAN and HSE06, on an earlier build. HSE06 relaxed those starts. To find two states that a downhill path joins, one charge's structure is then given the other charge and relaxed. Each method relaxed both states at those spins, and followed each along the line through the minima, with closed shells kept unpolarised. Lower electronic states were searched for at both minima's structures, and not at the other points. The points take a looser SCF tolerance than the default, which moved a test's energy by under 0.2 meV. Where the carrier leaves its orbital on the defect, the difference of the two curves is extended as a straight line. Levels have Kumagai and Oba's correction (Phys. Rev. B 89, 195205), and count from that method's own band edges. The ions beyond the cell are added, as a second vibration that a point charge displaces, to the relaxation energies, Huang–Rhys factors, light, barriers and cross-sections. Cross-sections follow Alkauskas, Yan and Van de Walle (Phys. Rev. B 90, 075202), on each method's anharmonic curves. All take HSE06's electron–phonon coupling with the bands within 26 meV of the edge, uncorrected for the cell's charge, and a point charge's Sommerfeld factor at HSE06's harmonic mean mass. That analysis is by our own code. There is no spin–orbit coupling, dispersion term, vibrational entropy or narrowing of the gap by vibrations.", "lab_check": {"result": "This kind missed most of the marks that were set before it was compared with measurements. Only its levels passed. The figures are HSE06's, mostly for Si, Ge and GaN, and no gate oxide or silicon nitride was checked.", "levels": "Passed in HSE06 and DD-r²SCAN, and missed in the other two. 55 of 57 were found, and missed by 0.13 eV on average (10% of the gap), and by up to 0.67. DD-r²SCAN's missed by 0.13, HISS's by 0.18 and r²SCAN's by 0.28. Differences within a host missed by 0.14 eV, which is 90% of their mean size, though those over 0.2 eV had the right sign in 93% of pairs. The only three in oxides (Ga₂O₃ and ZnO) were all about 0.4 eV too shallow (34 to 71% of their depth). HSE06's gaps of GaN and AlN are 8% too narrow, and the other hybrids' 5 to 16% too wide. Oxides' gaps may be further off.", "relaxation_energies": "Missed. 20 were too large by 0.17 eV on average (53% of the measured mean), as an offset and not a factor, and the other hybrids' were larger still. In GaN about 0.07 eV of that comes from how the measured ones are defined. Changes within a host were good to 28%, and those over 0.1 eV had the right sign in 96% of pairs. Ten phonon energies were 37% too low, largely as they leave out the ions beyond the cell.", "light": "Missed. All 16 energies were too low, by 0.45 eV on average (17%; DD-r²SCAN's missed by 12% and HISS's by 11%) and by up to 1.3 in ZnO, though changes over 0.2 eV within a host all had the right sign. Ten widths in GaN were within 11% on average, but their order was unreliable.", "cross_sections": "Missed badly. 30 of 44 got a value. The 16 that release under three times their relaxation energy were off by a median factor of 10, and by up to 10⁵. The other 14 were off by a median factor of about 6,000, and by up to 10¹⁰ or more, nearly all too low, as were all 7 at attractive centres.", "barriers": "Missed. The cross-sections' own had a value for only 11, which missed by 0.02 eV on average, or as much as their size. Of the 16 classical barriers on the curves, 8 were under 0.1 eV, and the rest were 0.12 to 2.3 eV. So a high barrier or a small cross-section here doesn't show that the real capture is slow."}, "known_error": "A random sample, of 69 levels of 25 defects, was repeated in HSE06 in a cell about twice as large, at one k-point. In gaps over 2 eV the levels moved by 0.3% of the gap on average, the relaxation energies by 1.5% of their mean and the barriers by 5% of theirs. In narrower gaps those were 1.3%, 7% and 27%, the last mostly in a few cases. Cross-sections typically moved under twofold, but at worst by over 10⁵ (in Ge). By the later, fuller set of those repeats, about one in nine distances between the minima, and one in seven Huang–Rhys factors, moved by 10% or more. Searching 26 crossings in all coordinates changed their barriers by about 20% of their mean, and lowered 5 by over 0.1 eV. In a small cell, VASP's HSE06 repeated 172 sums of the two relaxation energies to 0.3% of their mean in the wider gaps, and to 0.5% in the narrower. In one more it ended in another electronic state, and was 55% higher. A barrier that rests on an extended curve is rough. Searching 61 defects again, with three times the random moves, found a lower state at 7 of their 183 stable charges (4%).", "definitions": "Q is the mass-weighted distance along the straight line from the higher charge's minimum (x = 0) to the lower's (x = 1). A charge's relaxation energy is its energy at the other's structure above its own minimum. Its phonon energy is from the cell's curvature along Q about that minimum, and its Huang–Rhys factor counts the phonons in its relaxation. A barrier on the curves is the least classical energy at which the two states meet, with the carrier at its band's edge. Tunnelling or a crossing off the line can make a real activation energy far lower, and a repulsive centre's field adds to it. Marcus's is (released − λ)²/4λ, for the mean relaxation energy λ, where the two are within twofold. A capture is inverted if it releases more than the final charge's relaxation energy. Light's energies are vertical ones, between the level and that band's edge. They're given where they lie in the gap and both charges keep the carrier on the defect, and don't show that it glows. A width is at half height, for a Gaussian. It takes one vibration along the line for all those in the cell, and so is narrower than they would give wherever soft and stiff ones both take part. A cross-section is for direct capture by many phonons alone, into one final structure, and is the coefficient over √(3kT/m), with the density-of-states mass. It leaves out capture through excited or hydrogen-like states, other vibrations, Auger capture and light, so a real one can be far larger. The carrier is taken to be in its band, though many oxides trap holes by themselves. A host's atom between the sites, with an empty site beside it, has sometimes just swung aside by about 1 Å, with its bonds whole. A small v is a vacancy.", "notes_with_values_in_HSE06_unless_they_name_another_method": ["In this host HSE06 traps a hole with no defect, about 0.51 eV from its band's edge. So a defect binds one only by as much as its level is deeper than that.", "Some of these results are doubtful; see the notes after them."], "band_gap_eV": {"HSE06": 3.68, "DD-r²SCAN": 3.97, "HISS": 4.47, "r²SCAN": 2.52}, "level_above_valence_band_eV": {"HSE06": 0.89, "DD-r²SCAN": 1.1, "HISS": 1.49, "r²SCAN": 0.18}, "distance_between_the_minima_u½Å": {"HSE06": 2.96, "DD-r²SCAN": 2.96, "HISS": 3.06, "r²SCAN": 2.62}, "longest_move_of_an_atom_Å": {"HSE06": 0.24, "DD-r²SCAN": 0.24, "HISS": 0.26, "r²SCAN": 0.2}, "part_of_each_relaxation_energy_from_ions_beyond_the_cell_eV": 0.24, "states": [{"charge": 1, "net_spin_μB": 2, "structure_in_HSE06": "One Y lies on a 6-fold site of Ti, with 6 O at 2.14 to 2.33 Å.", "relaxation_is_a_rough_one_from_an_extended_curve_in": "HSE06, DD-r²SCAN and r²SCAN", "relaxation_energy_eV": {"HSE06": 1.31, "DD-r²SCAN": 1.36, "HISS": 1.65, "r²SCAN": 0.91}, "phonon_energy_meV": {"HSE06": 35, "DD-r²SCAN": 36, "HISS": 37, "r²SCAN": 32}, "Huang_Rhys_factor": {"HSE06": 33.0, "DD-r²SCAN": 34.0, "HISS": 40.0, "r²SCAN": 23.0}}, {"charge": 0, "net_spin_μB": 1, "structure_in_HSE06": "One Y lies on a 6-fold site of Ti, with 6 O at 2.13 to 2.33 Å.", "relaxation_energy_eV": {"HSE06": 1.55, "DD-r²SCAN": 1.56, "HISS": 1.71, "r²SCAN": 1.13}, "phonon_energy_meV": {"HSE06": 39, "DD-r²SCAN": 39, "HISS": 40, "r²SCAN": 38}, "Huang_Rhys_factor": {"HSE06": 36.0, "DD-r²SCAN": 36.0, "HISS": 39.0, "r²SCAN": 26.0}}], "electron_capture": {"reaction": "Y_Ti(+1) + e⁻ → Y_Ti(0)", "centre": "attractive", "energy_released_eV": {"HSE06": 2.79, "DD-r²SCAN": 2.87, "HISS": 2.98, "r²SCAN": 2.34}, "barrier_rests_on_an_extended_curve_in": "HSE06, DD-r²SCAN and r²SCAN", "Marcus's_barrier_eV": {"HSE06": 0.32, "DD-r²SCAN": 0.34, "HISS": 0.25, "r²SCAN": 0.43}, "emitted_light_eV": {"HSE06": 1.24, "DD-r²SCAN": 1.31, "HISS": 1.27, "r²SCAN": 1.21}, "its_width_at_0_K_eV": {"HSE06": 0.6, "DD-r²SCAN": 0.6, "HISS": 0.62}, "no_cross_section": "No usable electron–phonon coupling was obtained."}, "hole_capture": {"reaction": "Y_Ti(0) + h⁺ → Y_Ti(+1)", "centre": "neutral", "energy_released_eV": {"HSE06": 0.89, "DD-r²SCAN": 1.1, "HISS": 1.49, "r²SCAN": 0.18}, "barrier_rests_on_an_extended_curve_in": "HSE06, DD-r²SCAN and r²SCAN", "barrier_on_the_curves_eV": {"HSE06": 0.04, "DD-r²SCAN": 0.02, "HISS": 0.01}, "Marcus's_barrier_eV": {"HSE06": 0.05, "DD-r²SCAN": 0.02, "HISS": 0.01, "r²SCAN": 0.17}, "absorbed_light_that_frees_the_carrier_eV": {"HSE06": 2.44, "DD-r²SCAN": 2.66, "HISS": 3.2, "r²SCAN": 1.31}, "no_cross_section": "No usable electron–phonon coupling was obtained."}, "agreement_between_methods": {"the_level_lies": {"in the gap's lower half": "HSE06, DD-r²SCAN, HISS and r²SCAN"}, "the_lower_barrier_on_the_curves_is": {"the hole's": "HSE06, DD-r²SCAN, HISS and r²SCAN"}, "the_electron's_capture_is": {"inverted": "HSE06, DD-r²SCAN, HISS and r²SCAN"}, "the_hole's_capture_is": {"not inverted": "HSE06, DD-r²SCAN, HISS and r²SCAN"}, "range_of_λ_among_the_hybrids_as_percent_of_its_mean": 17}, "atoms_in_HSE06": {"orbital_that_takes_the_carrier": "By Löwdin's projections at x = 0.5 and one k-point, which can make like atoms differ, it has 68% on O6 (mostly p), and 2% on the half of the atoms that is furthest from the defect.", "bonds_and_near_distances_that_change_most_Å_from_+1_to_0": ["Ti2–O6 2.132 → 1.904", "Ti1–O6 2.140 → 1.919", "O11–Ti2 1.822 → 2.006", "Ti1–O12 1.822 → 2.000", "O6–Y1 2.331 → 2.226", "Ti3–O13 1.887 → 1.977"], "columns": "atom | place at x = 0, in Å from the defect's middle | move to x = 1, in Å | moments at x = 0 and 1, in μB | Bader charges likewise", "nearest_atoms": ["Y1 | 0.00 0.00 0.00 | 0.00 0.00 0.04 | 0.03 0.01 | 2.29 2.27", "O1 | 0.01 -2.06 -0.58 | 0.00 0.02 0.03 | 0.00 0.00 | -1.25 -1.25", "O2 | 2.06 -0.01 0.58 | 0.01 0.00 0.02 | 0.00 0.00 | -1.25 -1.25", "O3 | -2.06 -0.01 0.57 | -0.01 0.00 0.02 | 0.00 0.00 | -1.25 -1.25", "O4 | 0.01 2.06 -0.57 | 0.00 -0.02 0.03 | 0.00 0.00 | -1.25 -1.25", "O5 | 0.00 0.00 2.33 | 0.00 0.00 0.04 | 0.83 0.84 | -0.79 -0.79", "O6 | 0.00 0.00 -2.33 | 0.00 0.00 0.14 | 0.83 0.00 | -0.79 -1.25", "Ti1 | -0.01 2.13 -2.49 | 0.01 -0.24 0.03 | 0.00 0.00 | 2.43 2.45", "Ti2 | 0.00 -2.13 -2.50 | 0.00 0.24 0.03 | 0.00 0.00 | 2.43 2.44", "O7 | -1.86 1.85 -2.80 | -0.02 0.05 -0.02 | 0.04 0.00 | -1.22 -1.23", "O8 | 1.86 1.84 -2.82 | 0.03 0.06 -0.02 | 0.03 0.00 | -1.22 -1.23", "O9 | -1.87 -1.86 -2.82 | -0.03 -0.05 -0.02 | 0.04 0.00 | -1.22 -1.23", "O10 | 1.88 -1.87 -2.83 | 0.02 -0.05 -0.02 | 0.03 0.00 | -1.22 -1.23", "O11 | 0.00 -3.90 -2.09 | 0.00 0.05 0.02 | 0.00 0.00 | -1.20 -1.21", "O12 | 0.01 3.91 -2.09 | 0.00 -0.05 0.02 | 0.00 0.00 | -1.21 -1.22", "Ti3 | 0.01 5.79 -2.45 | 0.01 -0.12 0.01 | 0.00 0.00 | 2.46 2.45", "O13 | 0.01 7.62 -1.99 | 0.00 -0.02 0.00 | 0.00 0.00 | -1.22 -1.23"]}, "curves_in_HSE06": {"columns": "x | Q in u½Å | the cell's energy in eV above its own minimum, of Y_Ti(+1) | of Y_Ti(0). Brackets mark a point that the curve leaves out, as one charge's electrons are changing their state there or before it, and a dash one that wasn't obtained.", "points": ["-1.28 | -3.79 | 2.629 | –", "-0.97 | -2.87 | 1.424 | –", "-0.66 | -1.95 | 0.620 | –", "-0.34 | -1.00 | 0.156 | (1.445)", "0.00 | 0.00 | 0.000 | 1.307", "0.25 | 0.74 | 0.078 | 0.760", "0.50 | 1.48 | 0.297 | 0.352", "0.75 | 2.22 | 0.623 | 0.092", "1.00 | 2.96 | (0.923) | 0.000", "1.31 | 3.89 | (1.083) | 0.162", "1.59 | 4.71 | (1.529) | 0.625", "1.86 | 5.52 | – | 1.425", "2.14 | 6.33 | – | 2.627"]}, "host_crystal": {"primitive_cell_Å": ["-3.7775 0.0000 0.0000", "0.0000 -3.7775 0.0000", "1.8888 1.8888 4.7904"], "supercell_matrix": [[2, -1, 2], [1, -2, -2], [4, 1, 1]], "nearest_image_Å": 12.8, "means_over_directions_in_r²SCAN": {"optical_permittivity": 6.02, "static_permittivity": 47.8, "mean_longitudinal_optical_phonon_meV": 100}, "masses_of_one_band_and_valley_in_HSE06": {"electron": {"density_of_states": 0.86, "harmonic_mean": 0.61}, "hole": {"density_of_states": 1.5, "harmonic_mean": 1.4}}}, "notes_on_the_results": {"notes_with_values_in_HSE06_unless_they_name_another_method": ["The search for starts, in HSE06 or r²SCAN, met a state well under its own lowest Y_Ti(+1), at this charge or another, in which the host had rearranged further or another defect had formed. That state wasn't taken as a start.", "The search for starts, in HSE06 or r²SCAN, met a state well under its own lowest Y_Ti(0), at this charge or another, in which the host had rearranged further or another defect had formed. That state wasn't taken as a start.", "In r²SCAN the carrier changes its orbital on the defect between the minima. The curves keep to one orbital, so barriers beyond that change are less sure.", "With no defect, this host traps two holes in HSE06 as an O–O bond, and this level is little deeper than that, if at all. "]}, "run_times": ["HSE06 relaxation and search for lower electronic states in our DFT code, 3 runs (162 atoms): 29 to 36 s each on one H100.", "HSE06 in our DFT code: both charges' relaxations, the points of both curves, and the searches for lower electronic states (162 atoms): 246 s on one H100.", "HSE06 relaxation of the perfect supercell, and band edges in the primitive cell, in our DFT code (162 atoms): 15 s on one H100.", "DD-r²SCAN in our DFT code: both charges' relaxations, the points of both curves, and the searches for lower electronic states (162 atoms): 302 s on one H100.", "DD-r²SCAN relaxation of the perfect supercell, and band edges in the primitive cell, in our DFT code (162 atoms): 18 s on one H100.", "HISS in our DFT code: both charges' relaxations, the points of both curves, and the searches for lower electronic states (162 atoms): 325 s on one H100.", "HISS relaxation of the perfect supercell, and band edges in the primitive cell, in our DFT code (162 atoms): 43 s on one H100.", "r²SCAN in our DFT code: both charges' relaxations, the points of both curves, and the searches for lower electronic states (162 atoms): 1,376 s on 32 vCPUs (AMD EPYC 9755).", "r²SCAN relaxation of the perfect supercell, and band edges in the primitive cell, in our DFT code (162 atoms): 27 s on 32 vCPUs (AMD EPYC 9755)."]}